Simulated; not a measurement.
{"formula": "KS3", "space_group": "P2_1/c", "property": "large polarons", "method": {"name": "r²SCAN+rVV10, by Fröhlich's model and Feynman's solution of it, from the band masses, the Born charges and the vibrations at Γ, with the response to a field in r²SCAN", "program": "dft", "known_error": "In our tests on six simple semiconductors and halides, the electrons' coupling lay within 20% of the value that follows from measurements in five (listed by Devreese, arXiv:cond-mat/0004497) and was half of it in CuCl (whose measured phonon we took from memory), and holes, edges of d or f bands and compounds of Pb, Bi or Po weren't tested."}, "notes": ["Masses are in electron masses, at the polar phonons' energy from each band edge, and α is the Fröhlich coupling. The model leaves out short-range forces, which can trap a carrier whatever its α.", "Here k is in the reciprocal vectors of the cell that is given.", "The remaining notes are on the crystal's structure and ground state.", "The gap in r²SCAN+rVV10 is typically 20 to 30% too narrow, by our tests."], "caution": "Some of these results are doubtful; see the notes after them.", "structure": {"cell": {"a": 6.413, "b": 11.754, "c": 11.773, "beta": 106.44}, "sites": [["K", "4e", 0.2016, 0.1132, 0.4147], ["K", "4e", 0.2842, 0.6396, 0.4757], ["S", "4e", 0.0246, 0.0838, 0.838], ["S", "4e", 0.1121, 0.1816, 0.7168], ["S", "4e", 0.206, 0.1248, 0.0062], ["S", "4e", 0.2804, 0.6116, 0.0627], ["S", "4e", 0.431, 0.549, 0.2274], ["S", "4e", 0.4422, 0.1231, 0.7238]], "relaxed_in": "r²SCAN+rVV10", "starting_structure": "a calculated one from the Materials Project"}, "values": {"electron_frohlich_coupling": null, "electron_polaron_binding_meV": null, "electron_polaron_mass_m_e": null, "hole_frohlich_coupling": null, "hole_polaron_binding_meV": null, "hole_polaron_mass_m_e": null, "mean_longitudinal_polar_phonon_meV": null}, "ground_state": {"method": "r²SCAN+rVV10", "program": "dft", "energy_above_hull_meV_per_atom": 1, "magnetic_order": "none"}, "notes_on_the_results": {"notes": ["A polar vibration is so soft that the coupling depends on small errors in the forces. The lowest polar one lies at 29 cm⁻¹, and its kinetic energy is 54% S and 46% K. Adding (2.5 meV)² to the square of each vibration's energy changes the coupling by more than our limit of 8%.", "ε∞ is 4.15 and ε₀ is 6.49, and 1/ε∞ − 1/ε₀, as a mean over directions, is 0.0868. The longitudinal polar modes that screen most lie between 8 and 30 meV. One mean stands for them only roughly. Of all this, only ε∞ counts as a value.", "Electrons, at a point near k = (0.33, 0, −0.36): the conductivity mass is 1.2, and α uses ⟨√m⟩² = 1.2. Summed over the polar modes, α is 2.92, and with a mean phonon of 16 meV the length √(ħ/2mω) is 13.9 Å. The polaron is bound by 49.1 meV, and its mass is 2.3. None of these numbers for the electrons counts as a value, since they rest on that soft vibration.", "Holes, at Γ: the conductivity mass is 2.1, and α uses ⟨√m⟩² = 2.5. Summed over the polar modes, α is 4.33, and with a mean phonon of 16 meV the length √(ħ/2mω) is 9.8 Å. The polaron is bound by 73.3 meV, and its mass is 8.2. With the band's anisotropy, the coupling is taken to add to the polaron's mass as α = 5.02 would in a round band. By direction and band, the masses run from about 0.98 to 4.8 or more, so one mass stands for them only roughly. None of these numbers for the holes counts as a value, since they rest on that soft vibration."]}, "run_times": {"this_property": ["r²SCAN+rVV10 finite-difference Γ-point phonons with their ground state (32 atoms, 20 k-points): 12 min on 16 vCPUs (Intel Xeon).", "r²SCAN DFPT permittivity and Born charges with their ground state (32 atoms, 20 k-points, further k-points of its own for the field's response): 1.8 min on 16 vCPUs (Intel Xeon).", "r²SCAN+rVV10 single point with band energies, 3 runs (32 atoms, 12 k-points): from 12 s (bands at 1 k-point) to 81 s (bands at 197 k-points) on 16 vCPUs (Intel Xeon), summing to 2.7 min.", "Together these used 4.5 vCPU-hours."]}}